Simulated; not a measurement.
{"material": "amorphous Y₀.₆Ge₀.₄O₁.₇ on GaN", "family": "amorphous insulators on GaN and silicon carbide", "design": {"channel": "GaN", "host": "Y", "guest": "Ge", "share": 0.4, "nitrogen": 0}, "what": "one cell of amorphous Y₀.₆Ge₀.₄O₁.₇", "formula": "Y24Ge16O68", "method": "Quenched from the melt with the learned potential PET-MAD, which also gave the vibrations, and relaxed with its cell in r²SCAN (our DFT code). The gap with vibrations is from one snapshot, so its difference from the gap at rest is noisy. A gap is at Γ. It passes over one filled level for every 20 anions, and up to as many empty ones that are spread over fewer than ten atoms. The optical permittivity is from r²SCAN in VASP.", "check_against_measurements": {"summary": "Barriers for holes were compared with 18 photoemission values from three groups, mostly of simple oxides on GaN. A change of insulator within one group's values was 0.63 eV off, against 1.03 eV for predicting no change, but among the metal oxides alone it was hardly better than predicting no change. Barriers for electrons failed the same check (1.6 eV off, no better than no change), and oxynitrides, the interface's own dipole and the other properties are unchecked.", "properties": {"barrier for holes": {"bar": "missed, with an error in a change of 0.63 eV, where 0.5 was allowed and predicting no change gives 1.03", "least_change_taken_as_resolved": "0.65 eV"}}, "failed": {"barrier for electrons": "an error in a change of 1.63 eV, against a bar of 0.50 and 1.60 for predicting no change"}}, "known_limit": "Against 12 measured cases on GaN and SiC, ten of this method's conduction edges were within about 0.8 eV, as often high as low. MgO's was about 3 eV too low, and that of an oxide of Al and Ti 1.5 eV too high. So a change in the barrier for electrons between insulators was no better than predicting none.", "caveats": ["By our own rule, a cell is partly crystallised if its cations' strongest Bragg peak is over half a perfect crystal's. Glassy ones have 0.15 to 0.4 of it, and some lie between.", "The hybrid's gaps of these glasses can miss those of real films by about 2 eV either way. Silica's is 9.9 eV against a measured 8.9 (Afanas'ev and Stesmans, 2000), and MgO's barriers on GaN are 2.3 eV for holes and 0.1 for electrons, against a measured 1.2 and 2.8 (Supardan and colleagues, 2019)."], "quench_ps": 13.8, "partly_crystallised": false, "density_g_cm3": 4.802, "optical_permittivity_zz": 3.46, "gap_ev": {"r2scan": 3.465, "hse06": 4.546, "dielectric_dependent_pbe0": 5.668, "dielectric_dependent_pbe0_with_vibrations": 5.428}, "cations": {"Ge": {"anions_around": 4.375, "median_bond_angstrom": 1.787}, "Y": {"anions_around": 6.792, "median_bond_angstrom": 2.313}}, "largest_force_left_ev_angstrom": 0.044, "structure_from_learned_potential": {"lattice_angstrom": [[11.552, 0.0, 0.0], [0.0, 11.552, 0.0], [0.0, 0.0, 11.552]], "sites_fractional": [["Ge", 0.8913, 0.1963, 0.1987], ["O", 0.0668, 0.5964, 0.1623], ["O", 0.2736, 0.4761, 0.8685], ["Ge", 0.0018, 0.3574, 0.5847], ["Y", 0.7432, 0.3021, 0.4209], ["O", 0.5895, 0.3738, 0.074], ["O", 0.6594, 0.9779, 0.5967], ["Y", 0.9789, 0.5021, 0.301], ["O", 0.9769, 0.643, 0.8812], ["O", 0.9197, 0.0007, 0.5147], ["O", 0.4747, 0.7797, 0.8591], ["O", 0.1489, 0.9325, 0.5547], ["O", 0.6374, 0.1297, 0.4223], ["O", 0.6315, 0.6166, 0.4926], ["Y", 0.9662, 0.2379, 0.8852], ["Ge", 0.4187, 0.1691, 0.8156], ["Y", 0.4186, 0.4067, 0.9855], ["O", 0.1765, 0.4448, 0.3303], ["Ge", 0.5258, 0.5262, 0.5624], ["Y", 0.3534, 0.6147, 0.77], ["O", 0.4378, 0.2855, 0.4414], ["Ge", 0.2141, 0.8549, 0.9502], ["Y", 0.2295, 0.5602, 0.4945], ["Y", 0.8206, 0.7837, 0.3011], ["O", 0.2526, 0.9558, 0.3286], ["O", 0.514, 0.1841, 0.6543], ["O", 0.2948, 0.5196, 0.106], ["Y", 0.3066, 0.2809, 0.5836], ["O", 0.9587, 0.1048, 0.7403], ["O", 0.2927, 0.6994, 0.3682], ["O", 0.7258, 0.4971, 0.7471], ["O", 0.4344, 0.5272, 0.415], ["Y", 0.1324, 0.5442, 0.9806], ["Ge", 0.289, 0.9367, 0.1765], ["O", 0.9497, 0.361, 0.7246], ["Y", 0.6661, 0.2156, 0.0151], ["O", 0.6234, 0.3996, 0.3106], ["O", 0.3371, 0.9168, 0.0237], ["O", 0.3902, 0.8189, 0.2066], ["Y", 0.6259, 0.794, 0.5775], ["Ge", 0.6991, 0.8989, 0.0843], ["O", 0.7393, 0.1713, 0.2316], ["Ge", 0.4786, 0.3956, 0.3474], ["Y", 0.1109, 0.985, 0.7366], ["Y", 0.6638, 0.3121, 0.7235], ["Y", 0.1317, 0.7349, 0.2655], ["O", 0.5313, 0.6303, 0.6841], ["Ge", 0.251, 0.4161, 0.2061], ["O", 0.387, 0.345, 0.2313], ["O", 0.219, 0.1781, 0.4505], ["Y", 0.4354, 0.7246, 0.0431], ["Y", 0.0844, 0.0528, 0.4131], ["Ge", 0.2253, 0.184, 0.044], ["O", 0.8474, 0.8684, 0.1074], ["Y", 0.9913, 0.7967, 0.5263], ["O", 0.9858, 0.8505, 0.7148], ["O", 0.4303, 0.0345, 0.478], ["O", 0.3469, 0.2154, 0.9611], ["O", 0.2722, 0.9034, 0.807], ["O", 0.5246, 0.2738, 0.8592], ["O", 0.8828, 0.1641, 0.0511], ["O", 0.1806, 0.3099, 0.1192], ["O", 0.992, 0.0933, 0.2424], ["O", 0.6722, 0.0272, 0.0187], ["O", 0.0085, 0.4007, 0.9617], ["O", 0.076, 0.9042, 0.9171], ["O", 0.8167, 0.5994, 0.2647], ["O", 0.8068, 0.7597, 0.487], ["O", 0.777, 0.288, 0.88], ["O", 0.8924, 0.3279, 0.2699], ["Y", 0.7923, 0.5672, 0.578], ["O", 0.7699, 0.208, 0.599], ["O", 0.3905, 0.4648, 0.6225], ["Y", 0.9947, 0.981, 0.0755], ["Y", 0.668, 0.5288, 0.1565], ["O", 0.5062, 0.0972, 0.214], ["O", 0.9953, 0.8495, 0.333], ["O", 0.0636, 0.6382, 0.4186], ["O", 0.1526, 0.8735, 0.1261], ["O", 0.6304, 0.4047, 0.5545], ["O", 0.6259, 0.775, 0.0437], ["O", 0.1082, 0.1261, 0.9705], ["O", 0.4852, 0.5725, 0.9377], ["O", 0.1464, 0.4001, 0.5757], ["O", 0.2899, 0.1659, 0.7354], ["O", 0.7707, 0.7367, 0.7455], ["Ge", 0.891, 0.1173, 0.6036], ["Y", 0.3609, 0.1414, 0.3349], ["O", 0.4801, 0.0344, 0.8487], ["O", 0.7435, 0.5627, 0.9907], ["O", 0.8977, 0.4271, 0.4888], ["O", 0.9581, 0.6354, 0.6415], ["Ge", 0.5561, 0.0749, 0.5528], ["O", 0.6795, 0.9238, 0.2486], ["Ge", 0.4267, 0.9048, 0.7933], ["Ge", 0.4391, 0.711, 0.3181], ["Y", 0.8624, 0.4811, 0.879], ["Ge", 0.9246, 0.7223, 0.7639], ["O", 0.2656, 0.0936, 0.1612], ["O", 0.9912, 0.2129, 0.5257], ["O", 0.4971, 0.7948, 0.4275], ["O", 0.2682, 0.696, 0.6153], ["Ge", 0.6338, 0.0674, 0.2803], ["O", 0.2494, 0.7081, 0.9462], ["O", 0.5104, 0.6308, 0.2117], ["Y", 0.6397, 0.6486, 0.8576], ["Y", 0.3241, 0.8605, 0.5102], ["O", 0.4533, 0.8812, 0.6488]]}, "structure_after_r2scan": {"lattice_angstrom": [[11.288, -0.166, -0.148], [-0.166, 11.546, -0.239], [-0.148, -0.239, 11.642]], "sites_fractional": [["Ge", 0.8805, 0.1918, 0.1935], ["O", 0.0779, 0.5997, 0.1609], ["O", 0.2676, 0.4732, 0.8645], ["Ge", 0.9923, 0.3547, 0.5808], ["Y", 0.7446, 0.2909, 0.412], ["O", 0.5873, 0.3575, 0.0706], ["O", 0.6643, 0.9866, 0.5728], ["Y", 0.9836, 0.5046, 0.2913], ["O", 0.9779, 0.6459, 0.8834], ["O", 0.9117, 0.9915, 0.5073], ["O", 0.4764, 0.7786, 0.8647], ["O", 0.1521, 0.9349, 0.5588], ["O", 0.5915, 0.1318, 0.3988], ["O", 0.6284, 0.6236, 0.5006], ["Y", 0.9575, 0.2373, 0.8814], ["Ge", 0.4247, 0.1651, 0.8018], ["Y", 0.4098, 0.404, 0.9747], ["O", 0.1792, 0.4405, 0.3179], ["Ge", 0.5219, 0.5315, 0.568], ["Y", 0.3475, 0.6168, 0.7711], ["O", 0.4268, 0.2916, 0.4529], ["Ge", 0.2218, 0.8582, 0.9581], ["Y", 0.2305, 0.5574, 0.492], ["Y", 0.825, 0.7841, 0.3128], ["O", 0.2483, 0.9563, 0.3224], ["O", 0.5146, 0.1803, 0.6548], ["O", 0.3152, 0.5345, 0.1115], ["Y", 0.2954, 0.2827, 0.5895], ["O", 0.9548, 0.1051, 0.7299], ["O", 0.3012, 0.6991, 0.3819], ["O", 0.7267, 0.504, 0.7461], ["O", 0.4335, 0.527, 0.4192], ["Y", 0.1346, 0.5463, 0.9829], ["Ge", 0.3162, 0.9458, 0.1806], ["O", 0.9391, 0.3581, 0.7192], ["Y", 0.6477, 0.2097, 0.9903], ["O", 0.6247, 0.3956, 0.3134], ["O", 0.3575, 0.9167, 0.0303], ["O", 0.3701, 0.7976, 0.2093], ["Y", 0.6387, 0.8002, 0.5846], ["Ge", 0.7015, 0.8992, 0.0998], ["O", 0.7474, 0.1497, 0.2652], ["Ge", 0.4808, 0.3935, 0.3604], ["Y", 0.1202, 0.9952, 0.7415], ["Y", 0.6643, 0.3176, 0.7126], ["Y", 0.1504, 0.7467, 0.2638], ["O", 0.5287, 0.6353, 0.69], ["Ge", 0.2661, 0.4254, 0.2006], ["O", 0.3914, 0.3426, 0.2384], ["O", 0.2079, 0.177, 0.4545], ["Y", 0.4364, 0.7159, 0.0476], ["Y", 0.0752, 0.0419, 0.4089], ["Ge", 0.2355, 0.1838, 0.0368], ["O", 0.8537, 0.8874, 0.105], ["Y", 0.0092, 0.7876, 0.5321], ["O", 0.9967, 0.8495, 0.7163], ["O", 0.406, 0.0365, 0.4959], ["O", 0.3624, 0.1985, 0.9559], ["O", 0.2832, 0.912, 0.8165], ["O", 0.519, 0.2874, 0.8444], ["O", 0.8641, 0.1594, 0.0451], ["O", 0.2164, 0.3312, 0.0816], ["O", 0.9959, 0.1049, 0.2372], ["O", 0.6404, 0.0389, 0.0924], ["O", 0.0048, 0.4013, 0.9622], ["O", 0.0856, 0.9126, 0.9156], ["O", 0.8208, 0.6019, 0.2629], ["O", 0.817, 0.7529, 0.492], ["O", 0.7694, 0.2874, 0.8725], ["O", 0.8789, 0.3332, 0.2515], ["Y", 0.7931, 0.5655, 0.5741], ["O", 0.758, 0.203, 0.5862], ["O", 0.3816, 0.4698, 0.6233], ["Y", 0.013, 0.99, 0.0753], ["Y", 0.6703, 0.5181, 0.1604], ["O", 0.4604, 0.0282, 0.2316], ["O", 0.0065, 0.8506, 0.3381], ["O", 0.0691, 0.6378, 0.4134], ["O", 0.165, 0.8731, 0.1169], ["O", 0.6242, 0.4098, 0.5514], ["O", 0.6284, 0.7821, 0.0352], ["O", 0.1058, 0.1366, 0.963], ["O", 0.4855, 0.5693, 0.9343], ["O", 0.1397, 0.4007, 0.5727], ["O", 0.285, 0.1569, 0.7321], ["O", 0.7744, 0.7448, 0.7487], ["Ge", 0.8804, 0.1107, 0.5942], ["Y", 0.352, 0.1429, 0.3466], ["O", 0.5043, 0.043, 0.8483], ["O", 0.7389, 0.5606, 0.9957], ["O", 0.8936, 0.4252, 0.4829], ["O", 0.9636, 0.6316, 0.6457], ["Ge", 0.5496, 0.0751, 0.5423], ["O", 0.6763, 0.9058, 0.2581], ["Ge", 0.4389, 0.9056, 0.8031], ["Ge", 0.4463, 0.7166, 0.3224], ["Y", 0.8589, 0.4836, 0.8825], ["Ge", 0.9312, 0.7241, 0.7658], ["O", 0.2529, 0.0996, 0.1578], ["O", 0.9751, 0.2107, 0.5153], ["O", 0.5063, 0.8089, 0.4308], ["O", 0.2606, 0.6975, 0.619], ["Ge", 0.6159, 0.049, 0.2612], ["O", 0.2507, 0.7093, 0.9419], ["O", 0.5301, 0.6406, 0.221], ["Y", 0.642, 0.653, 0.8601], ["Y", 0.3274, 0.8588, 0.5212], ["O", 0.4672, 0.8825, 0.6591]]}, "run_times": ["r²SCAN and HSE06 on the channel's crystal in our DFT code (4 atoms): 11 s on 16 vCPUs (Intel Xeon).", "melt, quench and vibrations of the glass with PET-MAD, 6 runs (108 atoms): 858 to 2,234 s each on 4 vCPUs (AMD EPYC, Intel Xeon).", "r²SCAN relaxation of the glass in our DFT code, 6 runs (108 atoms): 226 to 385 s each on 16 vCPUs (AMD EPYC, Intel Xeon).", "levels of the glass in our DFT code, once with HSE06 and twice with dielectric-dependent PBE0, 6 runs (108 atoms): 315 to 548 s each on 16 vCPUs (AMD EPYC).", "melt and quench of the insulator on the channel with PET-MAD, 10 runs (285 atoms): 666 to 1,454 s each on 16 vCPUs (AMD EPYC, Intel Xeon).", "r²SCAN relaxation of the stack in our DFT code, 10 runs (375 atoms): 498 to 761 s each on 16 vCPUs (AMD EPYC, Intel Xeon)."]}